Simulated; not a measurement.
{"property": "core-level binding energies and their shifts (XPS)", "surface": "bare AlN(10-10)", "species": "SiMe2(NMe2)2 (bis(dimethylamino)dimethylsilane), after a reaction on the surface. It is split into C4H12NSi (bonded to the surface's Al and N) and C2H6N (bonded to the surface's Al). Within the adsorbate 1 Si–N bond opened.", "structure_from": "r²SCAN+rVV10 in our DFT code relaxed it, after a search with a learned potential. That search was for the whole adsorbate and met this product on the way, so other products may lie lower, and the barrier to it wasn't calculated. In that functional it lies at -4.04 eV from the clean slab and the free adsorbate.", "slab": "The slab was cut from the bulk crystal, with 4 bilayers and a bare, relaxed back. The lowest 2 are held. Here its cell has 48 Al, 50 N, Si, 6 C and 18 H in all, on 0.93 nm², which makes 1.08 of the added species per nm².", "definition": "A binding energy is the energy that takes one electron out of that atom's core shell, with the other electrons relaxed and the nuclei held, as in the main line of an X-ray photoelectron spectrum (XPS). It counts from the clean face's vacuum level, with the substrate's own lines held where they are on the clean face, as spectra are aligned in practice. A measured spectrum counts from the sample's Fermi level, and so lies several eV lower, so it's the distances between the lines here, the substrate's included, that compare with one. A shift is this line less the other, so that a positive one is a higher binding energy. Its initial-state part is the change in the depth of the shell's Kohn–Sham level without a hole, and its final-state part is the rest, which is negative where the hole is better screened. Satellites, multiplets and vibrations are left out.", "method": "Plane-wave PAW DFT in VASP 6.6.1, in r²SCAN, HSE06 and PBEsol, all on that one structure, with a cutoff of 450 eV, real-space projectors, Gaussian smearing of 0.05 eV, the Γ point, and the Coulomb kernel cut off across the vacuum. The PAW files are Al_GW, N_GW, Si_GW, C and H. Each energy is the difference of two self-consistent total energies, with and without the hole (ΔSCF). The hole is spherical and has no spin, and the rest of the core is frozen. The runs have no spin. The electron leaves the slab. Our own classical correction turns the thin slab, with a hole in every cell, into a thick solid with one hole. It treats the hole as a charge in a layered dielectric (after Komsa and Pasquarello, Phys. Rev. Lett. 110, 095505, 2013), whose permittivity is the slab's own answer to a field in r²SCAN. With a hole the bands' fillings are held, with few or no empty bands, so VASP's warnings of too few bands and of their order are expected. The energy is minimised until a step gains under 3 meV, or for at most 16 steps (twice, if those still gain over 30), in PBEsol from the ground state's orbitals, and then in each other functional from the last one's. That aims at the state which grows out of the ground state, though where the hole pulls an empty level down, electrons can drift into it. Charges are Bader's, from critic2, and count the hole's own. They're only a rough guide to a shift, since a hole makes its atom's basin swell, and the border between two atoms of one element moves easily. So a species' gain of Bader electrons overstates what the hole draws from the slab, most of all where its atom is bonded to the surface. A bond here is a distance within about 0.4 Å of the sum of two covalent radii. For H that is 0.3 Å, so a line's fragment may be named without an H that bridges to the surface.", "scale": "The calculation gives only differences, so each functional is made to match one measured line of each element, which no shift depends on: Si 2p3/2 at 107.1 eV in SiH4 gas (our estimate from the 107.3 eV that Ozaki et al., 2016 give for Si 2p, which we take for the doublet's centre); N 1s at 405.52 eV in NH3 gas (as given by Jana and Herbert, 2023); C 1s at 290.84 eV in CH4 gas (as given by Wang and Chong, 2025); Al 2p3/2 at 72.7 eV from the Fermi level in aluminium (as given by Preobrajenski et al., 2021), with HSE06 made to match r²SCAN on AlCl3 gas instead. ", "known_errors": "Our lab check was on OH, water and small molecules on oxides, half of them on TiO₂. r²SCAN missed 14 measured shifts between two lines of one element in one sample by 0.30 eV on average, or 11% of their mean size (HSE06 by 0.31 eV and PBEsol by 0.29 eV), and by 1.1 at most, and had the right sign in 14 of the 14 of 0.2 eV or more. It missed 4 distances between lines of unlike elements by 0.34 eV on average, or 0.16% (HSE06 by 0.26 eV and PBEsol by 0.53 eV), and by 0.5 at most. That met our own marks. It had no case like this one, with such a species on this sort of substrate, so these values' errors may be larger. The scale of Al is set in a metallic crystal, and carries over to other materials less well. On such scales r²SCAN's binding energies of gases were off from measurements by -0.1 to +0.1 eV for Sn, -1.2 to -0.3 eV for Ti, -1.1 to -0.3 eV for Cr, +0.3 to +0.4 eV for Fe and +0.2 to +0.9 eV for Co (at most 0.3%), and no other element was tested. A distance between such a line and another element's has that error too, and shifts between like compounds should be surer. On the molecules by which we chose the PAW files, r²SCAN's shifts differed on average from those of all-electron PySCF, whose whole core relaxes, by 0.18 eV for Si (7%; 6 molecules; 0.11 eV in the final-state part alone), 0.04 eV for N (1%; 8 molecules; 0.02 eV in the final-state part alone), 0.05 eV for C (1%; 10 molecules; 0.03 eV in the final-state part alone) and 0.15 eV for Al (6%; 6 molecules; 0.09 eV in the final-state part alone). In tests on a few insulators and semiconductors, a line moved by 0.03 eV on average and 0.16 at most with the holes twice as far apart, at the same coverage (21 holes, in PBEsol); by 0.03 eV on average and 0.10 at most with a thicker slab (9 holes, in PBEsol); by 0.01 eV on average and 0.08 at most with a finer k-mesh (15 holes, in PBEsol); by 0.03 eV on average and 0.13 at most with a cutoff of 600 eV and exact projectors (9 holes, in r²SCAN). Between our thin slabs of one compound, the distance of the substrate's own lines from each other varies by up to about 0.4 eV (0.7 in SrTiO₃). No shift of a surface species from a free molecule was checked against measurements, and such a one also has the error of the face's vacuum level. The lines are for this coverage, and include the field of the species in the other cells. In three PBEsol tests outside metals, a quarter of the coverage moved a line by 0.14 to 0.37 eV, or 14 to 27% of the species' change to the vacuum level. A line also depends on its structure: bonds 0.02 Å shorter moved one molecule's Hf 4f by 0.22 eV.", "substrate": {"about": "Its own lines are of a hole on one atom near the clean slab's middle, which is only 4 Å under its outermost atoms, moved by their initial-state shifts to the mean of that element's atoms there.", "binding_energy_eV": {"Al 2p3/2": {"r²SCAN": 77.53, "HSE06": 77.4, "PBEsol": 77.48}, "N 1s": {"r²SCAN": 401.11, "HSE06": 401.12, "PBEsol": 401.35}}, "electronic_permittivity_in_the_slab's_middle_in_r²SCAN": 4.4, "change_of_the_vacuum_level_from_the_clean_face's_in_r²SCAN_eV": -0.8}, "lines": [{"line": "Si 2p3/2", "atom": "Si1", "which_is": "Si in C4H12NSi, bonded to 2 C and N, and to N of the surface", "atoms_like_it_with_itself": 1, "bond_lengths_ang": {"C": [1.86, 1.87], "N": [1.9], "surface N": [1.76]}, "height_over_the_clean_face's_outermost_heavy_atom_ang": 1.9, "binding_energy_eV": {"r²SCAN": 106.17, "HSE06": 106.19, "PBEsol": 106.1}, "shifts": [{"from": "free SiMe2(NMe2)2's Si bonded to 2 N and 2 C", "eV": {"r²SCAN": 0.23, "HSE06": 0.22, "PBEsol": 0.19}, "initial-state_part_in_r²SCAN_eV": 1.5, "final-state_part_in_r²SCAN_eV": -1.27}], "in_r²SCAN": {"bader_charge_without_and_with_the_hole_e": [2.87, 2.18], "species'_gain_of_bader_electrons_with_the_hole": 0.39, "correction_for_the_hole's_images_already_included_eV": 3.75}}, {"line": "N 1s", "atom": "N2", "which_is": "N in C4H12NSi, bonded to 2 C and Si, and to Al of the surface", "atoms_like_it_with_itself": 1, "bond_lengths_ang": {"C": [1.48, 1.49], "Si": [1.9], "surface Al": [2.0]}, "height_over_the_clean_face's_outermost_heavy_atom_ang": 1.8, "binding_energy_eV": {"r²SCAN": 404.59, "HSE06": 404.63, "PBEsol": 404.7}, "shifts": [{"from": "the substrate's own line", "eV": {"r²SCAN": 3.48, "HSE06": 3.5, "PBEsol": 3.34}, "initial-state_part_in_r²SCAN_eV": 2.83, "final-state_part_in_r²SCAN_eV": 0.65}, {"from": "free SiMe2(NMe2)2's N bonded to 2 C and Si", "eV": {"r²SCAN": 0.94, "HSE06": 0.95, "PBEsol": 0.88}, "initial-state_part_in_r²SCAN_eV": 2.3, "final-state_part_in_r²SCAN_eV": -1.36}], "in_r²SCAN": {"bader_charge_without_and_with_the_hole_e": [-1.55, -1.36], "species'_gain_of_bader_electrons_with_the_hole": 0.17, "correction_for_the_hole's_images_already_included_eV": 3.73}}, {"line": "C 1s", "atom": "C3", "which_is": "C in C4H12NSi, bonded to 3 H and N", "atoms_like_it_with_itself": 2, "bond_lengths_ang": {"H": [1.09, 1.09, 1.09], "N": [1.48]}, "height_over_the_clean_face's_outermost_heavy_atom_ang": 2.7, "binding_energy_eV": {"r²SCAN": 291.0, "HSE06": 291.01, "PBEsol": 290.93}, "shifts": [{"from": "free SiMe2(NMe2)2's C bonded to 3 H and N", "eV": {"r²SCAN": -0.03, "HSE06": -0.04, "PBEsol": -0.09}, "initial-state_part_in_r²SCAN_eV": 1.28, "final-state_part_in_r²SCAN_eV": -1.31}], "in_r²SCAN": {"bader_charge_without_and_with_the_hole_e": [0.29, -0.81], "species'_gain_of_bader_electrons_with_the_hole": 0.16, "range_of_the_like_atoms'_initial-state_shifts_from_this_one_eV": [0.0, 0.25], "correction_for_the_hole's_images_already_included_eV": 3.82}}, {"line": "N 1s", "atom": "N4", "which_is": "N in C2H6N, bonded to 2 C, and to Al of the surface", "atoms_like_it_with_itself": 1, "bond_lengths_ang": {"C": [1.44, 1.45], "surface Al": [1.84]}, "height_over_the_clean_face's_outermost_heavy_atom_ang": 1.9, "binding_energy_eV": {"r²SCAN": 402.43, "HSE06": 402.41, "PBEsol": 402.61}, "shifts": [{"from": "the substrate's own line", "eV": {"r²SCAN": 1.32, "HSE06": 1.29, "PBEsol": 1.25}, "initial-state_part_in_r²SCAN_eV": 0.57, "final-state_part_in_r²SCAN_eV": 0.75}, {"from": "free SiMe2(NMe2)2's N bonded to 2 C and Si", "eV": {"r²SCAN": -1.23, "HSE06": -1.27, "PBEsol": -1.21}, "initial-state_part_in_r²SCAN_eV": 0.04, "final-state_part_in_r²SCAN_eV": -1.27}], "in_r²SCAN": {"bader_charge_without_and_with_the_hole_e": [-1.46, -1.29], "species'_gain_of_bader_electrons_with_the_hole": 0.16, "correction_for_the_hole's_images_already_included_eV": 3.73}}, {"line": "C 1s", "atom": "C5", "which_is": "C in C4H12NSi, bonded to 3 H and Si", "atoms_like_it_with_itself": 2, "bond_lengths_ang": {"H": [1.09, 1.09, 1.09], "Si": [1.86]}, "height_over_the_clean_face's_outermost_heavy_atom_ang": 2.8, "binding_energy_eV": {"r²SCAN": 289.02, "HSE06": 289.03, "PBEsol": 289.05}, "shifts": [{"from": "free SiMe2(NMe2)2's C bonded to 3 H and Si", "eV": {"r²SCAN": -0.55, "HSE06": -0.57, "PBEsol": -0.58}, "initial-state_part_in_r²SCAN_eV": 0.64, "final-state_part_in_r²SCAN_eV": -1.19}], "in_r²SCAN": {"bader_charge_without_and_with_the_hole_e": [-0.79, -1.42], "species'_gain_of_bader_electrons_with_the_hole": 0.16, "correction_for_the_hole's_images_already_included_eV": 3.85}}, {"line": "C 1s", "atom": "C6", "which_is": "C in C2H6N, bonded to 3 H and N", "atoms_like_it_with_itself": 2, "bond_lengths_ang": {"H": [1.1, 1.1, 1.1], "N": [1.45]}, "height_over_the_clean_face's_outermost_heavy_atom_ang": 2.5, "binding_energy_eV": {"r²SCAN": 290.17, "HSE06": 290.16, "PBEsol": 290.14}, "shifts": [{"from": "free SiMe2(NMe2)2's C bonded to 3 H and N", "eV": {"r²SCAN": -0.86, "HSE06": -0.89, "PBEsol": -0.87}, "initial-state_part_in_r²SCAN_eV": 0.47, "final-state_part_in_r²SCAN_eV": -1.33}], "in_r²SCAN": {"bader_charge_without_and_with_the_hole_e": [0.38, -0.77], "species'_gain_of_bader_electrons_with_the_hole": 0.15, "range_of_the_like_atoms'_initial-state_shifts_from_this_one_eV": [0.0, 0.16], "correction_for_the_hole's_images_already_included_eV": 3.8}}, {"line": "Al 2p3/2", "atom": "Al7", "which_is": "surface Al bonded to 3 N, and to N of the species", "atoms_like_it_with_itself": 2, "bond_lengths_ang": {"N": [1.78, 1.88, 1.88], "species N": [2.0]}, "height_over_the_clean_face's_outermost_heavy_atom_ang": 0.0, "binding_energy_eV": {"r²SCAN": 77.64, "HSE06": 77.53, "PBEsol": 77.57}, "shifts": [{"from": "the substrate's own line", "eV": {"r²SCAN": 0.11, "HSE06": 0.13, "PBEsol": 0.09}, "initial-state_part_in_r²SCAN_eV": -0.01, "final-state_part_in_r²SCAN_eV": 0.12}], "in_r²SCAN": {"bader_charge_without_and_with_the_hole_e": [2.39, 2.69], "range_of_the_like_atoms'_initial-state_shifts_from_this_one_eV": [0.0, 0.29], "correction_for_the_hole's_images_already_included_eV": 3.48}}, {"line": "N 1s", "atom": "N8", "which_is": "surface N bonded to 3 Al, and to Si of the species", "atoms_like_it_with_itself": 1, "bond_lengths_ang": {"Al": [1.94, 1.94, 1.96], "species Si": [1.76]}, "height_over_the_clean_face's_outermost_heavy_atom_ang": 0.2, "binding_energy_eV": {"r²SCAN": 402.02, "HSE06": 402.05, "PBEsol": 402.19}, "shifts": [{"from": "the substrate's own line", "eV": {"r²SCAN": 0.91, "HSE06": 0.92, "PBEsol": 0.84}, "initial-state_part_in_r²SCAN_eV": 0.77, "final-state_part_in_r²SCAN_eV": 0.14}], "in_r²SCAN": {"bader_charge_without_and_with_the_hole_e": [-2.38, -1.77], "correction_for_the_hole's_images_already_included_eV": 3.53}}], "agreement_of_the_functionals": {"shifts_whose_sign_they_agree_on": 8, "shifts_whose_sign_they_disagree_on": 0, "other_shifts_within_0.1_eV_of_zero_in_one_or_more": 2, "their_mean_span": "0.06 eV, or 7% of the shifts' mean size"}, "clean_face's_top_atoms'_binding_energies_in_r²SCAN_eV": ["N bonded to 3 Al, 0.0 Å deep: 400.17", "Al bonded to 3 N, 0.2 Å deep: 78.31", "Al bonded to 4 N, 0.8 Å deep: 77.14", "N bonded to 4 Al, 0.8 Å deep: 401.69"], "structure": {"about": "In Å, with z along the outward normal. The atoms with lines are numbered, and the rest of the species and the slab's nearest atoms follow.", "cell_ang": [[10.556, 0.0, 0.0], [-4.685, 8.773, 0.0], [0.0, 0.0, 23.0]], "atoms": ["Si1 0.00 0.00 0.00", "N2 -1.12 1.53 -0.07", "C3 -0.69 2.65 0.80", "N4 1.49 -2.55 0.00", "C5 1.49 0.65 0.91", "C6 0.82 -3.68 0.62", "Al7 -1.28 2.29 -1.91", "N8 0.21 -0.46 -1.69", "C -0.95 -1.09 1.18", "H -0.25 -1.76 1.67", "H -1.41 -0.48 1.96", "H -1.73 -1.68 0.70", "H 2.05 1.41 0.38", "H 2.18 -0.17 1.10", "H 1.17 1.03 1.89", "C -2.52 1.22 0.33", "H -3.19 2.02 -0.01", "H -2.83 0.25 -0.08", "H -2.61 1.15 1.41", "H -1.39 3.47 0.68", "H 0.30 3.00 0.52", "H -0.66 2.34 1.85", "C 2.84 -2.46 0.50", "H 3.34 -1.54 0.13", "H 3.48 -3.30 0.21", "H 2.86 -2.37 1.60", "H -0.24 -3.73 0.33", "H 0.84 -3.61 1.72", "H 1.27 -4.64 0.33", "N -2.10 3.87 -1.92", "Al 1.15 -2.18 -1.77", "N 0.43 2.40 -2.71", "N -2.30 0.95 -2.75", "Al 1.35 0.76 -2.67", "Al -1.44 -0.73 -2.68", "Al -4.02 0.90 -2.12", "Al 3.80 -0.61 -2.09", "N 2.98 0.95 -1.89", "N -4.85 2.44 -1.90", "N -2.49 -1.97 -1.85", "N 0.62 5.35 -1.89", "Al -1.66 -3.52 -2.09", "Al -1.04 5.13 -2.66", "Al -3.74 3.69 -2.67", "N 2.75 -1.95 -2.73", "Al 1.44 3.80 -2.11", "Al -2.59 1.52 -4.55", "Al 0.12 2.97 -4.54", "N 0.05 -3.38 -2.70", "N 1.57 0.23 -4.50", "N -1.12 -1.21 -4.49", "N 5.52 -0.50 -2.72", "N -3.50 3.18 -4.53"]}, "run_times": ["the ground state of a slab in VASP, in PBEsol and then r²SCAN and then HSE06, with its answer to a field (123 atoms): 991 s on 16 vCPUs (AMD EPYC).", "a core hole of a slab in VASP, in PBEsol and then r²SCAN and then HSE06, 8 runs (123 atoms): 243 to 502 s each on 16 vCPUs (AMD EPYC, Intel Xeon)."]}